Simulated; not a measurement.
{"formula": "MgZrAu2", "space_group": "Fm-3m", "property": "Bader charges", "method": {"name": "r²SCAN, with Bader's analysis of the density", "program": "our DFT code", "known_error": "In our tests on over 100 crystals, our DFT code's and VASP's mean charges of an element differed by 0.01 e in the median, and by about 0.3 e at most, in perchlorates, where our DFT code's match a calculation with all the electrons."}, "notes": ["A Bader charge is not an oxidation state: in a salt it's usually smaller, and in an alloy it also counts how the atoms share the space.", "Our own script averages the atoms' charges, and gives any maximum of the density on a bond between two like atoms of a non-metal or metalloid to those atoms.", "Electrons between the atoms, as in an electride, count as an atom's unless the density has a maximum there.", "The values leave out spin–orbit coupling."], "structure": {"cell": {"a": 6.691}, "sites": [["Mg", "4a", 0, 0, 0], ["Zr", "4b", 0.5, 0.5, 0.5], ["Au", "8c", 0.25, 0.25, 0.25]], "relaxed_in": "r²SCAN", "starting_structure": "a calculated one from the Alexandria database"}, "values": {"mean_charges_e": {"Mg": 1.6, "Zr": 1.73, "Au": -1.67}, "mean_basin_volumes_Å3": {"Mg": 5.8, "Zr": 14.0, "Au": 27.5}}, "ground_state": {"method": "r²SCAN", "program": "our DFT code", "energy_above_hull_meV_per_atom": 0, "magnetic_order": "none"}, "run_times": {"this_property": ["Our DFT code, r²SCAN single point with Bader charges (4 atoms, 14×14×14 k-mesh): 12 s on 4 vCPUs (AMD EPYC)."]}}